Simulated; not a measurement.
{"formula": "Na3SbO3", "space_group": "I-43m", "property": "band gap under pressure", "method": {"name": "r²SCAN, from cells of slightly less and more volume with the shape and atoms relaxed, at 0 K", "program": "dft", "known_error": "In our tests of r²SCAN on nine mostly stiff crystals without moments, the gap's dE/d ln V was on average 1.0 eV from the measured one and its dE/dP 7 meV per GPa, though a soft crystal's error per GPa can be many times that."}, "notes": ["The slopes leave out spin–orbit coupling, which can change them.", "The remaining notes are on the crystal's structure and ground state.", "The gap in r²SCAN is typically 20 to 30% too narrow, by our tests."], "caution": "Some of these results are doubtful; see the notes after them.", "structure": {"cell": {"a": 9.465}, "sites": [["Na", "24g", 0.1216, 0.1216, 0.3972], ["Sb", "8c", 0.3547, 0.3547, 0.3547], ["O", "24g", 0.1304, 0.1304, 0.6486]], "relaxed_in": "r²SCAN", "starting_structure": "a calculated one from the Materials Project"}, "values": {"gap_slope_with_pressure_meV_per_GPa": -9.7, "gap_slope_with_log_volume_eV": 0.44, "least_direct_gap_slope_with_log_volume_eV": 0.46, "hydrostatic_bulk_modulus_GPa": 45.7}, "ground_state": {"method": "r²SCAN", "program": "dft", "energy_above_hull_meV_per_atom": 0, "band_gap_eV": 3.41, "band_gap_with_spin_orbit_eV": 3.36, "magnetic_order": "none"}, "notes_on_the_results": {"notes": ["With 2% less and more volume (steps of 0.02 in ln V), and the shape and atoms relaxed, the pressure changes by +0.95 and −0.87 GPa, which is a bulk modulus of 45.7 GPa.", "The r²SCAN gap changes by −8 meV when squeezed and by +9 meV when stretched, so dE/d ln V is 0.44 eV and dE/dP is −9.7 meV per GPa.", "The least direct gap changes by −9 meV when squeezed and by +10 meV when stretched, so its dE/d ln V is 0.46 eV and its dE/dP is −10.1 meV per GPa.", "A slope of under 1 eV in the volume is within the method's error, so even its sign is unsure."]}, "run_times": {"this_property": ["r²SCAN relaxation in a fixed cell, 3 runs (28 atoms, 5×5×5 k-mesh): from 14 s (1 step) to 26 s (4 steps) on 16 vCPUs (AMD EPYC), summing to 59 s.", "r²SCAN single point with band energies, 3 runs (28 atoms, 3×3×3 k-mesh): from 22 s to 23 s (both of those: bands at 11 k-points) on 4 vCPUs (AMD EPYC), summing to 67 s.", "Together these used 20 vCPU-minutes."]}}